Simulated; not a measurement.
{"material": "amorphous Ge₄₇Se₅₃", "family": "infrared chalcogenide glasses", "design": {"base": "Ge", "second": "Se", "second_percent": 53, "third": null, "third_percent": 0, "fourth": null, "fourth_percent": 0}, "nominal_atomic_percent": {"Ge": 47.0, "Se": 53.0}, "method": "One cell of this glass, which learned potentials quenched from the melt and DFT then relaxed. One cell's values scatter about the glass's. The melts were cooled under a load, which was chosen to bring six trial glasses near their measured densities. So fast a quench leaves more disorder than a real glass has, and the composition may really crystallise or unmix. VASP then calculated the cells in r²SCAN+rVV10 at one k-point, without spin. A cell counts as relaxed if no force is over 0.15 eV/Å. A learned potential proposes how the ions follow a strain or a field, and directions in which it slides are pinned. That can leave one cell's modulus a fifth too high. The moduli are Voigt's averages, an upper bound. Neighbours are counted within 0.4 Å of the sum of their covalent radii but not across four-membered rings, and their means are over the atoms. The mean bond length averages each kind of bond's median. The formation energy is from the elements' crystals and molecules, whose runs had their own cutoff and k-meshes, with no correction. The electrons' responses are plain r²SCAN's. The spectrum is of independent electrons on a finer mesh, with the empty bands raised by HSE06's shift. Tauc's line is fitted where α is 100,000 to 400,000 per cm. The index is at 1550 nm, from that spectrum alone. The index leaves out the defects' absorption, below the Tauc gap or under 0.25 eV in r²SCAN. A nearly gapless cell's index can be a fifth from the others'.", "check_against_measurements": {"summary": "Against measurements on chalcogenide films and glasses, this method's mean error, and its root-mean-square error in a change, were: density 3% low and 4% (32 cases, and 1 with no value); Young's modulus 14% low and 20% (32 cases); index 7% high and 11% (18 cases); dielectric constant κ 4% high and 24% (8 cases, and 2 with no value); Tauc gap 22% low and 29% (27 cases). Over amorphous materials of all sorts, they were 1% high and 2% for 50 bond lengths, and 1% high and 13% for 53 coordination numbers. Between like materials the Tauc gap did no better than predicting no change. There were too few cases to judge dielectric constant κ. No formation energy or thermal conductivity was compared.", "properties": {"density": {"bar": "met", "least_change_taken_as_resolved": "10%"}, "Young's modulus": {"bar": "missed, with an error in a change of 20%, against a bar of 13% and 44% for predicting no change", "least_change_taken_as_resolved": "22%"}, "refractive index": {"bar": "missed, with an error in a change of 11%, against a bar of 3.5% and 22% for predicting no change", "least_change_taken_as_resolved": "13%"}, "mean bond length": {"bar": "missed, with an error in a change of 2.7% among films, against a bar of 2% and 22% for predicting no change", "least_change_taken_as_resolved": "4%"}, "mean coordination number": {"bar": "missed, with an error in a change of 13% (15% among films), against a bar of 10% and 69% for predicting no change", "least_change_taken_as_resolved": "17%"}}, "failed": {"Tauc gap, between like materials": "an error in a change of 29%, against a bar of 9% and 24% for predicting no change"}}, "atoms_in_the_cell": {"Ge": 47, "Se": 53}, "density_g_per_cm3": 4.707, "youngs_modulus_gpa": 28.934, "mean_coordination": 2.96, "mean_bond_length_angstrom": 2.458, "formation_energy_ev_per_atom": -0.137, "static_dielectric_constant": 18.889, "refractive_index": 3.313, "tauc_gap_ev": 0.848, "bulk_modulus_gpa": 21.914, "shear_modulus_gpa": 11.303, "electronic_dielectric_constant": 10.256, "hse06_gap_between_levels_at_gamma_ev": 0.697, "failures": [], "structure_from_the_learned_potential": {"cubic_cell_side_angstrom": 13.833, "positions_angstrom": {"Ge": [[11.753, 8.065, 2.415], [1.29, 9.226, 10.404], [10.041, 11.067, 4.481], [6.644, 2.871, 3.445], [9.407, 1.653, 12.537], [2.415, 13.338, 10.461], [4.581, 0.524, 9.625], [0.59, 4.758, 11.331], [8.672, 6.764, 12.531], [11.128, 11.463, 13.05], [8.594, 9.024, 4.813], [5.411, 1.468, 11.765], [0.101, 2.328, 3.863], [7.916, 13.564, 5.739], [4.268, 10.638, 3.256], [9.169, 6.078, 2.689], [3.141, 5.534, 0.399], [6.154, 13.512, 7.645], [1.397, 1.932, 0.739], [7.259, 4.459, 10.105], [1.581, 7.539, 0.93], [13.314, 13.022, 4.667], [10.42, 12.213, 2.276], [4.079, 7.218, 9.803], [11.365, 0.077, 12.304], [7.114, 11.53, 8.844], [6.674, 0.538, 2.381], [5.399, 5.744, 13.123], [0.346, 7.4, 8.964], [8.338, 0.275, 0.534], [1.854, 10.292, 0.903], [5.136, 7.356, 7.043], [8.814, 5.004, 0.416], [3.326, 6.29, 3.734], [3.794, 10.786, 8.06], [9.58, 9.433, 9.332], [8.809, 3.13, 7.237], [12.852, 1.772, 6.917], [4.474, 12.586, 13.756], [11.592, 2.541, 9.025], [6.383, 7.775, 4.848], [2.374, 1.0, 6.138], [0.261, 0.832, 10.626], [12.41, 7.855, 12.141], [11.764, 8.676, 6.596], [5.604, 2.2, 7.012], [7.665, 2.097, 10.804]], "Se": [[4.667, 2.3, 4.829], [10.055, 12.591, 6.306], [4.891, 8.006, 2.921], [1.858, 10.561, 3.313], [12.198, 6.657, 10.086], [8.517, 2.064, 5.058], [13.412, 6.458, 13.792], [12.106, 13.513, 9.998], [10.777, 4.341, 7.284], [8.753, 1.259, 8.757], [6.299, 13.046, 12.362], [3.664, 5.673, 5.957], [13.455, 9.973, 11.899], [1.108, 6.92, 3.243], [13.638, 7.195, 6.682], [7.784, 9.714, 7.507], [8.928, 11.692, 10.333], [2.428, 3.675, 12.84], [6.891, 4.532, 7.676], [9.158, 8.467, 2.368], [10.29, 0.719, 2.019], [3.597, 2.354, 8.357], [4.989, 4.953, 10.836], [13.287, 1.607, 12.771], [1.397, 0.377, 3.531], [11.87, 1.41, 4.695], [10.517, 3.484, 13.678], [6.756, 3.896, 0.068], [8.795, 6.246, 10.209], [3.185, 8.893, 6.85], [13.739, 3.532, 1.906], [0.769, 3.281, 5.98], [4.509, 10.321, 0.655], [7.481, 5.656, 4.352], [1.623, 11.315, 9.16], [11.382, 5.764, 3.358], [12.447, 11.434, 1.335], [4.374, 0.206, 1.771], [2.3, 12.854, 12.771], [0.408, 2.905, 9.452], [8.863, 11.688, 0.468], [6.587, 7.806, 13.032], [4.286, 12.448, 6.434], [2.029, 5.728, 9.27], [10.233, 8.558, 12.802], [5.138, 10.739, 9.992], [12.179, 9.809, 4.521], [7.244, 12.434, 3.734], [11.759, 10.239, 8.303], [2.977, 8.385, 11.774], [9.773, 7.437, 6.227], [3.803, 4.383, 2.376], [0.294, 13.508, 7.071]]}}, "structure_relaxed_by_dft": {"cubic_cell_side_angstrom": 13.892, "positions_angstrom": {"Ge": [[11.795, 8.042, 2.394], [1.181, 9.203, 10.374], [10.241, 11.098, 4.474], [6.678, 2.819, 3.548], [9.409, 1.723, 12.612], [2.397, 13.424, 10.67], [4.559, 0.549, 9.703], [0.715, 4.861, 11.326], [8.713, 6.746, 12.697], [10.947, 11.502, 12.97], [8.653, 9.178, 4.813], [5.365, 1.629, 11.839], [0.135, 2.383, 3.904], [8.032, 13.506, 5.904], [4.241, 10.841, 3.039], [9.14, 6.127, 2.753], [3.128, 5.508, 0.376], [6.054, 13.635, 7.819], [1.405, 1.99, 0.854], [7.3, 4.554, 10.144], [1.634, 7.571, 0.855], [13.29, 13.152, 4.752], [10.465, 12.174, 2.228], [4.057, 7.191, 9.681], [11.326, 0.088, 12.404], [7.088, 11.659, 8.946], [6.801, 0.504, 2.452], [5.394, 5.729, 13.182], [0.289, 7.351, 8.94], [8.379, 0.288, 0.53], [1.93, 10.31, 0.514], [5.194, 7.39, 7.036], [8.791, 5.01, 0.528], [3.421, 6.371, 3.699], [3.777, 10.765, 8.241], [9.569, 9.465, 9.243], [8.88, 3.244, 7.322], [12.98, 1.798, 6.991], [4.544, 12.7, 13.812], [11.664, 2.596, 9.084], [6.437, 7.919, 4.843], [2.471, 1.026, 6.216], [0.216, 0.832, 10.832], [12.422, 7.785, 12.191], [11.817, 8.663, 6.565], [5.688, 2.228, 6.909], [7.649, 2.206, 10.88]], "Se": [[4.633, 2.031, 4.72], [10.344, 12.663, 6.237], [4.92, 8.128, 2.907], [1.821, 10.874, 2.887], [12.246, 6.538, 10.153], [8.54, 2.083, 5.184], [13.45, 6.46, 13.885], [12.139, 13.579, 10.103], [10.917, 4.386, 7.347], [8.826, 1.366, 8.864], [6.304, 13.218, 12.36], [3.835, 5.657, 5.891], [13.368, 9.938, 11.847], [1.224, 7.069, 3.229], [13.589, 7.066, 6.675], [7.791, 9.961, 7.445], [8.974, 11.704, 10.376], [2.447, 3.612, 12.9], [7.126, 4.82, 7.767], [9.204, 8.512, 2.368], [10.421, 0.625, 1.984], [3.59, 2.305, 8.291], [5.007, 4.965, 10.867], [13.275, 1.55, 12.977], [1.311, 0.389, 3.458], [11.938, 1.523, 4.758], [10.505, 3.451, 0.025], [6.75, 3.893, 0.093], [8.878, 6.282, 10.39], [3.119, 8.845, 7.078], [13.848, 3.667, 1.981], [0.866, 3.286, 6.034], [4.584, 10.383, 0.457], [7.342, 5.715, 4.289], [1.617, 11.355, 9.286], [11.357, 5.759, 3.393], [12.351, 11.238, 1.139], [4.484, 0.094, 1.898], [2.303, 13.151, 13.055], [0.402, 2.918, 9.635], [8.779, 11.718, 0.504], [6.603, 7.776, 13.139], [4.296, 12.391, 6.607], [2.03, 5.684, 9.111], [10.273, 8.551, 12.894], [5.221, 10.551, 10.077], [12.34, 9.789, 4.488], [7.377, 12.455, 3.792], [11.883, 10.159, 8.322], [2.886, 8.262, 11.68], [9.763, 7.532, 6.217], [3.87, 4.433, 2.372], [0.304, 13.572, 7.136]]}}, "run_times": ["melt and quench on a learned NEP in LAMMPS, and an anneal on PET-MAD-S 1.6, 6 runs (100 atoms): 844 to 1,565 s each on 4 vCPUs (AMD EPYC).", "r²SCAN+rVV10 relaxation in VASP, 6 runs (100 atoms): 319 to 1,264 s each on 16 vCPUs (AMD EPYC, Intel Xeon).", "r²SCAN response to a field in VASP, 4 runs (100 atoms): 2,264 to 3,148 s each on 16 vCPUs (AMD EPYC).", "r²SCAN+rVV10 force constants in VASP, 4 runs (100 atoms): 411 to 595 s each on 16 vCPUs (AMD EPYC, Intel Xeon).", "r²SCAN+rVV10 elastic constants in VASP, 6 runs (100 atoms): 568 to 1,225 s each on 16 vCPUs (AMD EPYC, Intel Xeon).", "HSE06 levels in VASP, 4 runs (100 atoms): 133 to 157 s each on 16 vCPUs (AMD EPYC, Intel Xeon).", "r²SCAN optical spectrum in VASP, 4 runs (100 atoms): 314 to 632 s each on 16 vCPUs (AMD EPYC, Intel Xeon)."]}